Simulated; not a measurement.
{"formula": "Pd4Pt4Ga", "space_group": "I4/mmm", "property": "optical response and colour of a metal", "method": {"name": "r²SCAN", "program": "dft", "known_error": "In our tests on 21 metals, its reflectance near 633 nm missed the measured one by 4 percentage points in the median, but by 19 to 28 in copper, TiN and AuAl₂, and in an earlier test by 38 in VN."}, "notes": ["The spectrum is that of independent particles, without local fields or spin–orbit coupling. The free electrons' damping isn't calculated, but taken as 0.1 eV. The transitions between bands are smeared by 0.1 eV, and their lifetimes, which would smooth peaks and dips, are left out.", "A reflectance is a flat surface's at normal incidence, and the colour is that of its mirror reflection in daylight. They and ε are means over polarisations. The film is free-standing and has that mean ε, and the sunlight is AM1.5G. The sphere is far smaller than the wavelength, and a value for a range is a mean over photon energy.", "The lowest plasmon is taken as the first energy at which ε₁ rises through zero with an ε₂ under 2, or under 5 if that zero is sharp."], "values": {"unscreened_plasma_energy_of_free_electrons_eV": 5.87, "least_unscreened_plasma_energy_over_polarisations_eV": 5.63, "polarisation_of_plasmon_and_onset": "along c", "lowest_plasmon_eV": null, "interband_onset_eV": null, "reflectance_percent": {"450 nm": 65, "550 nm": 69, "633 nm": 72, "650 nm": 73}, "permittivity_at_633_nm": {"ε1": -16, "ε2": 18}, "interband_ε2": {"0.5 eV": 129, "0.75 eV": 72, "1 eV": 50, "1.25 eV": 35, "1.5 eV": 26, "2 eV": 17, "3 eV": 11, "5 eV": 4.9}, "plasmonic_quality_−ε1/ε2_at_633_nm": 0.89, "colour_CIELAB": {"L*": 86, "a*": 1, "b*": 4, "C*": 4}, "sunlight_absorbed_by_an_opaque_piece_percent": 25, "daylight_through_a_10_nm_film_percent": 22, "width_of_hyperbolic_range_eV": 0.0, "absorption_of_a_small_sphere_in_water_um2_per_um3": {"400 to 700 nm": 15, "700 to 1350 nm": 2.7}, "mean_interband_ε2_from_800_to_2500_nm": 56}, "structure": {"cell": {"a": 8.298, "c": 3.892}, "sites": [["Pd", "8h", 0.3365, 0.3365, 0], ["Pt", "8i", 0.3311, 0, 0], ["Ga", "2a", 0, 0, 0]], "relaxed_in": "r²SCAN", "starting_structure": "a calculated one from the Alexandria database"}, "ground_state": {"method": "r²SCAN", "program": "dft", "energy_above_hull_meV_per_atom": 2, "magnetic_order": "none"}, "notes_on_the_results": {"notes": ["The free electrons' plasma energy is 5.87 eV (5.6 across c and 6.3 along c). The plasmon is given for light polarised along c, where the crystal conducts best. That polarisation's ε₁ first rises through zero at 5.96 eV, but with an ε₂ of 4.2 that is too damped to count as a plasmon. With such a loss a zero counts only if its width is under a fifth of its energy, and this one's width is 4.44 eV. That polarisation has no plasmon up to 24 eV.", "For light polarised along c, the ε₂ of the transitions between bands is already over 1 at 0.3 eV, the lowest energy that is looked at, so no onset is given.", "At 633 nm, depending on the polarisation, it reflects 70% across c and 77% along c, a contrast of 7 points.", "The absorption of a small sphere of it in water has no strong, clear peak between 0.5 and 5 eV, but rises to 99 μm² per μm³ by 5 eV. The sphere's plasmon needs ε₁ near −3.5 and a small ε₂.", "From 5.96 eV to 6.64 eV, ε₁ is negative for one polarisation and positive for another, and that is the widest of several such stretches. But to count as hyperbolic it has to be larger in size than ε₂ in both, and no such range is 0.05 eV wide. Within that stretch it comes nearest at 6.30 eV, where ε is −0.16 + 4.8i across c and 0.16 + 4.7i along c."]}, "run_times": {"this_property": ["r²SCAN single point with independent-particle optics (9 atoms, 648 k-points, 164 bands, k·p interpolation between the k-points): 2.4 min on 4 vCPUs (AMD EPYC)."]}}